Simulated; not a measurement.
{"formula": "MgCd7Te8", "space_group": "F-43m", "property": "refractive index and optical absorption", "method": {"name": "r²SCAN with spin–orbit coupling, by independent particles, with the shift that would give HSE06's gap without the coupling, and without excitons, local fields or phonons", "program": "dft", "known_error": "In our tests it missed 15 measured gaps of compounds of Tl, Pb or Bi by 0.4 eV on average, mostly too low, and eight refractive indices were 4% too high."}, "notes": ["Each transition is smeared by 0.1 eV, which limits how well an onset is placed.", "The onsets share the error of HSE06's gap. In our tests on 150 semiconductors to which it gave 1 to 4 eV, HSE06 missed the measured gap by 0.3 eV on average, and was up to about 1 eV too narrow in ionic ones.", "The remaining notes are on the crystal's structure and ground state.", "The gap in r²SCAN+rVV10 is typically 20 to 30% too narrow, by our tests.", "With spin–orbit coupling a gap in r²SCAN+rVV10 is usually too narrow, so it needn't be nearer the real one than the gap without."], "caution": "Some of these results are doubtful; see the notes after them.", "structure": {"cell": {"a": 13.013}, "sites": [["Mg", "4a", 0, 0, 0], ["Cd", "4b", 0.5, 0.5, 0.5], ["Cd", "24g", 0.0007, 0.25, 0.25], ["Te", "16e", 0.1236, 0.1236, 0.1236], ["Te", "16e", 0.625, 0.625, 0.625]], "relaxed_in": "r²SCAN+rVV10", "starting_structure": "an ordered model of a disordered alloy, made by putting other elements into a structure from the Materials Project or the Crystallography Open Database and relaxing it with the learned potential PET-OMat"}, "values": {"refractive_index_at_long_wavelengths": 2.63, "electronic_permittivity": 6.9, "refractive_index_at_589_nm": 2.92, "abbe_number": null, "onset_of_direct_absorption_at_1_per_μm_eV": 1.57, "onset_above_band_gap_eV": 0.07, "onset_of_direct_absorption_at_10_per_μm_eV": 2.81, "direct_absorption_at_589_nm_per_μm": 4.8, "efficiency_of_an_ideal_solar_cell_0.5_μm_thick_by_direct_absorption_percent": 28.8}, "ground_state": {"method": "r²SCAN+rVV10", "program": "dft", "energy_above_hull_meV_per_atom": 1, "magnetic_order": "none"}, "notes_on_the_results": {"notes": ["Every transition is moved up by 0.34 eV, which without the coupling would make the least direct gap 1.76 eV, as in HSE06. The coupling narrows r²SCAN's least direct gap by 0.26 eV, to 1.16 eV, which the shift makes 1.50 eV. It narrows r²SCAN's band gap by 0.26 eV, and the same change turns the 1.76 eV in HSE06 into 1.50 eV.", "The absorption at 589 nm is rough: near that height above the edge, a sum on this k-mesh without the coupling is up to 20% off the converged absorption. The absorption that is given below without the coupling is the converged one.", "Up to 8 eV, the mean ε₂, smoothed, has peaks of 16 at 5.1 eV and 9.2 at 6.4 eV.", "Light of 589 nm lies above the direct gap, so the index there is the real part of a complex one, which we haven't tested and which can change fast with the wavelength. The index rises by 0.1911 from 656 to 486 nm, for an Abbe number of 10.0, which doesn't count, since the crystal absorbs at or near those wavelengths.", "Sunlight (AM1.5G) offers 29.0 mA/cm² above the band gap of 1.50 eV, of which a film 500 nm thick on a mirror, with no reflection at its front, absorbs 26.1. With only the radiative loss of a perfect absorber with that gap, a film's efficiency would be 28.8%.", "Without the coupling, by the same functional and shift, absorption would reach 1 per μm at 1.79 eV, which is 0.03 eV above its band gap of 1.76 eV; at 589 nm the absorption would be 3.8 per μm and the index 2.93; a film's efficiency would be 26.1%.", "The remaining notes are on the crystal's structure and ground state.", "The ground state's band edges weren't searched for again with spin–orbit coupling, so its gap with that may be too wide."]}, "run_times": {"this_property": ["r²SCAN single point, 2 runs (16 atoms): 9 s (16 k-points) and 15 s (4×4×4 k-mesh) on 4 vCPUs (AMD EPYC).", "r²SCAN single point with band energies, 2 runs (16 atoms, 16 k-points): 10 s (bands at 2 k-points) and 31 s (bands at 22 k-points) on 4 vCPUs (Intel Xeon 6975P-C).", "HSE06 single point with band energies (16 atoms, 3×3×3 k-mesh, bands at 1 k-point): 43 s on 16 vCPUs (AMD EPYC).", "r²SCAN+SOC single point with band energies (16 atoms, 16 k-points, with a search for the band edges over many further k-points): 15 s on 16 vCPUs (AMD EPYC).", "r²SCAN+SOC single point with independent-particle optics (16 atoms, 3×3×3 k-mesh, 15×15×15 k-mesh for the optics, 188 empty bands): 40 min on 32 vCPUs (AMD EPYC).", "r²SCAN single point with independent-particle optics (16 atoms, 3×3×3 k-mesh, 15×15×15 k-mesh for the optics, 94 empty bands): 6.9 min on 16 vCPUs (AMD EPYC).", "r²SCAN single point with independent-particle optics (16 atoms, 3×3×3 k-mesh, 94 empty bands): 3.8 min on 4 vCPUs (AMD EPYC).", "Together these used 24 vCPU-hours."]}}